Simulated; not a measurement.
{"formula": "CdGaCrO4", "space_group": "Imma", "property": "band gap", "method": {"name": "HSE06, without phonons or spin–orbit coupling", "program": "dft", "known_error": "In our tests on 44 magnetic insulators of 3d metals, HSE06 missed the measured gap, mostly an edge of absorption, by 0.7 eV on average, and was usually too wide."}, "notes": ["Whether the gap is direct is judged in the zone of the magnetic cell, which is twice as large as the crystal's primitive cell and folds its bands.", "Excitations within a partly filled d shell can absorb light far below this gap.", "The remaining notes are on the crystal's structure and ground state.", "r²SCAN+U can choose the wrong magnetic order, or give one to a crystal that really has none."], "structure": {"cell": {"a": 6.067, "b": 6.119, "c": 8.627}, "sites": [["Cd", "4e", 0, 0.25, 0.6262], ["Ga", "4c", 0.25, 0.25, 0.25], ["Cr", "4a", 0, 0, 0], ["O", "8h", 0, 0.037, 0.2323], ["O", "8i", 0.2138, 0.25, 0.0193]], "relaxed_in": "r²SCAN+U (U = 1 eV on Cr)", "starting_structure": "a calculated one from the Alexandria database"}, "values": {"band_gap_eV": 3.4, "gap_type": "indirect", "least_direct_gap_eV": 3.49, "sizes_of_the_largest_moments_within_atomic_spheres_μB": {"Cr": 2.51}}, "ground_state": {"method": "r²SCAN+U", "program": "dft", "energy_above_hull_meV_per_atom": 0, "band_gap_eV": 2.15, "magnetic_order": "antiferromagnetic"}, "run_times": {"this_property": ["HSE06 single point with band energies (28 atoms, 24 k-points, bands at 5 k-points, spin-polarised): 42 s on 16 vCPUs (AMD EPYC)."]}}